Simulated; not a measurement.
{"formula": "Nd2Fe2Si2C", "space_group": "C2/m", "property": "Bader charges", "method": {"name": "r²SCAN, with Bader's analysis of the density", "program": "our DFT code", "known_error": "In our tests on ten compounds of lanthanides with 4f in the core, our DFT code's charge on the lanthanide was 0.03 to 0.08 e higher than VASP's, and no other element's differed by more."}, "notes": ["A Bader charge is not an oxidation state: in a salt it's usually smaller, and in an alloy it also counts how the atoms share the space.", "Our own script averages the atoms' charges, and gives any maximum of the density on a bond between two like atoms of a non-metal or metalloid to those atoms.", "Electrons between the atoms, as in an electride, count as an atom's unless the density has a maximum there.", "The remaining notes are on the crystal's structure and ground state.", "Nd is calculated as trivalent, with its 4f electrons held in the core, so their moment and levels are left out. Its PAW file is pslibrary's, regenerated with an added f projector that was set by agreement with VASP.", "r²SCAN can give a metal moments that are too large, or that the real one lacks, and can choose the wrong order."], "caution": "The crystal's structure or ground state is in some doubt; see the notes after the results.", "values": {"mean_charges_e": {"Nd": 1.56, "Fe": -0.07, "Si": -0.78, "C": -1.43}, "mean_basin_volumes_Å3": {"Nd": 19.2, "Fe": 13.6, "Si": 20.6, "C": 13.3}}, "structure": {"cell": {"a": 11.021, "b": 4.043, "c": 7.059, "beta": 130.19}, "sites": [["Nd", "4i", 0.4421, 0, 0.7036], ["Fe", "4i", 0.1957, 0, 0.0925], ["Si", "4i", 0.1723, 0, 0.7354], ["C", "2a", 0, 0, 0]], "relaxed_in": "r²SCAN", "starting_structure": "a calculated one from the Materials Project"}, "ground_state": {"method": "r²SCAN", "program": "our DFT code", "energy_above_hull_meV_per_atom": 0, "magnetic_order_without_4f_moments": "antiferromagnetic"}, "notes_on_the_results": {"notes": ["The remaining notes are on the crystal's structure and ground state.", "In its magnetic order, a distortion strains the crystal by up to 0.3% and shifts atoms by up to 0.02 Å, which is averaged out in the structure that is given."]}, "run_times": {"this_property": ["Our DFT code, r²SCAN single point with Bader charges (14 atoms, 420 k-points, spin-polarised): 80 s on 16 vCPUs (AMD EPYC)."]}}